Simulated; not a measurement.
{"formula": "MgSb2Se4", "space_group": "C2/m", "property": "Mössbauer parameters", "of": {"nucleus": "121Sb"}, "method": {"name": "r²SCAN+rVV10", "program": "dft", "known_error": "In our tests its isomer shifts missed 16 measured ones by 0.5 mm/s on average, and its quadrupole couplings missed 83 measured ones of various elements, three of them Sb's, by 10% in the median."}, "notes": ["The parameters are for atoms at rest. Velocities are for the γ ray of 37.13 keV. The coupling is eQVzz, for the ground level's tabulated quadrupole moment Q of −543 mb (Stone, IAEA, INDC(NDS)-0833, 2021).", "The isomer shift is against InSb, from the density at the nucleus by a straight line that is fitted to the measured shifts of 16 sites. In our tests that line put InSb itself at +0.47 mm/s, and not at zero. How well it ranks similar crystals hasn't been tested.", "Spin–orbit coupling is left out, which can move the gradients at and beside Sb. In our tests it moved some heavy elements' by next to nothing, and Bi's in Bi₂Se₃ by over half.", "The remaining notes are on the crystal's structure and ground state.", "Without spin–orbit coupling, a narrow gap in r²SCAN+rVV10 of a compound of Sb, Te, Hg or Tl can be too wide as well as too narrow."], "values": {"sites": {"Sb": {"isomer_shift_mm_per_s": -7.91, "quadrupole_coupling_mm_per_s": 0.92, "Vzz_1e21_V_per_m2": -2.1, "asymmetry": 0.35, "Vzz_axis": "at 50° to its shortest bond (to Se)"}}}, "structure": {"cell": {"a": 14.539, "b": 3.996, "c": 6.963, "beta": 116.18}, "sites": [["Mg", "2a", 0, 0, 0], ["Sb", "4i", 0.2712, 0, 0.2803], ["Se", "4i", 0.1158, 0, 0.4485], ["Se", "4i", 0.3811, 0, 0.0304]], "relaxed_in": "r²SCAN+rVV10", "starting_structure": "a calculated one from the Alexandria database"}, "ground_state": {"method": "r²SCAN+rVV10", "program": "dft", "energy_above_hull_meV_per_atom": 75, "magnetic_order": "none"}, "notes_on_the_results": {"notes": ["By Löwdin's projections, Sb's valence shell holds 1.95 s and 2.42 p electrons, of which the p orbital along the axis of Vzz holds 0.82 electrons, and the two across it 0.80 each on average. These counts move charge from anions to cations, so they compare only between sites with like neighbours, and to about 0.03 electron. In our tests an imbalance of under 0.2 electron followed the gradient poorly. In a few test crystals an s electron was worth about −19 mm/s of shift, and a p electron +1.", "The remaining notes are on the crystal's structure and ground state.", "Another structure of this formula, one built by analogy with a form of CdSb₂Se₄, in space group C2/m too but with its atoms arranged differently, lies 65 meV per atom below the crystal."]}, "run_times": {"this_property": ["r²SCAN+rVV10 single point with electric field gradients (7 atoms, 240 k-points): 23 s on 4 vCPUs (Intel Xeon).", "r²SCAN+rVV10 single point (7 atoms, 240 k-points): 29 s on 4 vCPUs (AMD EPYC).", "Together these used 3.5 vCPU-minutes."]}}